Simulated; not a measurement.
{"formula": "Cu12Au3Zn", "space_group": "P4/mmm", "property": "electric field gradients and quadrupole couplings", "method": {"name": "r²SCAN", "program": "dft", "known_error": "In our tests on 74 crystals, 83 quadrupole couplings of various elements lay typically 10% from the measured ones, and within 25% four times in five, though small ones can be far off."}, "notes": ["Spin–orbit coupling is left out, which can move the gradients at and beside Au. In our tests it moved some heavy elements' by next to nothing, and Bi's in Bi₂Se₃ by over half."], "caution": "Some of these results are doubtful; see the notes after them.", "values": {"sites": null}, "structure": {"cell": {"a": 3.711, "c": 14.825}, "sites": [["Cu", "1a", 0, 0, 0], ["Cu", "1b", 0, 0, 0.5], ["Cu", "2g", 0, 0, 0.2554], ["Cu", "4i", 0, 0.5, 0.1272], ["Cu", "4i", 0, 0.5, 0.382], ["Au", "1c", 0.5, 0.5, 0], ["Au", "2h", 0.5, 0.5, 0.2539], ["Zn", "1d", 0.5, 0.5, 0.5]], "relaxed_in": "r²SCAN", "starting_structure": "a calculated one from the Alexandria database"}, "ground_state": {"method": "r²SCAN", "program": "dft", "energy_above_hull_meV_per_atom": 8, "magnetic_order": "none"}, "notes_on_the_results": {"notes": ["The gradients are for atoms at rest. Vzz is the tensor's principal value of largest size, in 10²¹ V/m², and η its asymmetry. C_Q is the size of eQVzz/h, for ¹⁹⁷Au, which has spin 3/2 and Q = +547 mb (Stone, IAEA, INDC(NDS)-0833, 2021). A site's number counts its element's sites in the structure's order. None is given as a value, since a gradient at Au didn't settle.", "The gradient at Au1 didn't settle, since its Vzz of about −0.35 changes by 0.16 on a coarser mesh of k-points.", "The gradient at Au2 didn't settle, since its Vzz of about −0.23 changes by 0.38 on a coarser mesh of k-points.", "Vzz at other sites: Cu1 +1.71, Cu2 −1.47, Cu3 +1.65, Cu4 +1.69, Cu5 −0.29, Zn +0.30. Vzz at Zn is unsure, since it changes much with the k-points.", "At another element's site that isn't called unsure, a coarser mesh of k-points may change the gradient by up to a quarter, or by 0.04 × 10²¹ V/m² where it is small."]}, "run_times": {"this_property": ["r²SCAN single point with electric field gradients (16 atoms, 864 k-points, 800 eV cutoff): 83 s on 16 vCPUs (Intel Xeon).", "r²SCAN single point with electric field gradients (16 atoms, 484 k-points, 800 eV cutoff): 2.8 min on 4 vCPUs (Intel Xeon).", "Together these used 33 vCPU-minutes."]}}